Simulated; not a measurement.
{"formula": "Ba3Sr3As2P4", "space_group": "P-62m", "property": "relaxed structure and formation energy", "method": {"name": "r²SCAN+rVV10", "program": "dft"}, "notes": ["A learned potential took the relaxation's first steps, and DFT finished it. No distortion of lower symmetry was looked for, except any that an order of spins or orbitals brings, so the crystal may be unstable against one.", "The hull is built from a list of measured and predicted phases of these elements, in the same method. Most of those were relaxed by a learned potential and then loosely by DFT, which in a few left the potential's cell as it was.", "Our list of phases has no other structure of this formula, so none was compared."], "caution": "Some of these results are doubtful; see the notes after them.", "values": {"formation_energy_eV_per_atom": -1.27, "energy_above_hull_meV_per_atom": 11, "cohesive_energy_eV_per_atom": 4.01, "band_gap_eV": 0.74, "gap_is_direct": false, "least_direct_gap_eV": 0.93, "density_g_per_cm3": 4.18, "volume_Å3_per_atom": 31.42, "magnetic_order": "none", "dimensions_of_bonding": 3, "is_polar": false, "nearest_neighbours_Å": {"P–P": 2.28, "As–As": 2.51, "Sr–P": 3.07, "Ba–As": 3.3}, "neighbours": {"Ba": "2 As at 3.30 Å and 4 P at 3.32 Å", "Sr": "4 P at 3.07 Å and 2 As at 3.22 Å", "As": "1 As at 2.51 Å, 3 Sr at 3.22 Å and 3 Ba at 3.30 Å", "P": "1 P at 2.28 Å, 3 Sr at 3.07 Å and 3 Ba at 3.32 Å"}, "lowest_mixture_of_other_formulas": [{"formula": "SrP", "space_group": "P-62m", "share_of_atoms": 0.333, "formation_energy_eV_per_atom": -1.258, "structure_is_from": "the Materials Project"}, {"formula": "Ba3P4", "space_group": "Fdd2", "share_of_atoms": 0.292, "formation_energy_eV_per_atom": -1.186, "structure_is_from": "the Materials Project"}, {"formula": "Ba2Sr3As4", "space_group": "P2_1/c", "share_of_atoms": 0.25, "formation_energy_eV_per_atom": -1.375, "structure_is_by_analogy": true}, {"formula": "Ba5As4", "space_group": "Cmce", "share_of_atoms": 0.125, "formation_energy_eV_per_atom": -1.375, "structure_is_by_analogy": true}], "energy_above_that_mixture_meV_per_atom": 11}, "structure": {"cell": {"a": 8.29, "c": 6.335}, "sites": [["Ba", "3f", 0.368, 0, 0], ["Sr", "3g", 0.6878, 0, 0.5], ["As", "2e", 0, 0, 0.1983], ["P", "4h", "1/3", "2/3", 0.3199]], "relaxed_in": "r²SCAN+rVV10", "before_relaxation": {"source": "a calculated one from the Open Quantum Materials Database", "space_group": "P-62m", "cell": {"a": 8.358, "c": 6.369}, "sites": [["Ba", "3f", 0.3678, 0, 0], ["Sr", "3g", 0.686, 0, 0.5], ["As", "2e", 0, 0, 0.2001], ["P", "4h", "1/3", "2/3", 0.32]]}}, "notes_on_the_results": {"notes": ["Through its 2 As and 4 P, Ba shares edges with 6 Ba and 6 Sr, and corners with 6 Sr. Through its 2 As and 4 P, Sr shares edges with 6 Ba and 6 Sr, and corners with 6 Ba.", "The formation energy is relative to bcc Ba, fcc Sr (ferromagnetic in r²SCAN+rVV10, unlike the real metal; the moments lower that metal by about 8 meV per Sr atom), grey As and black P (measured enthalpies usually start from red P or else from white P, which lies higher).", "No moments survive from a start with parallel spins.", "The band gap is indirect, from Γ to A. The least direct gap lies at A.", "At its size, the gap in r²SCAN+rVV10 is typically 20 to 40% too narrow, by our tests, and can be under half the real one."], "on_the_method": {"known_error": "On compounds with a large volume per atom in our tests, it missed measured formation enthalpies by 0.06 eV per atom and volumes by 1.7% on average. Its competing phases and elements may have used any of our builds. Put on one zero, their energies agreed within 0.13 meV per atom in nine of ten, but about one magnetic run in fifty ended in another state."}}, "run_times": {"relaxation_and_ground_state": ["The learned potential PET-MAD, first guess at the structure, which DFT may not use (12 atoms): 13 s on 4 vCPUs (AMD EPYC).", "r²SCAN+rVV10 single point, 2 runs (12 atoms): 21 s (36 k-points, spin-polarised) and 21 s (150 k-points) on 4 vCPUs (AMD EPYC).", "r²SCAN+rVV10 relaxation (12 atoms, 80 k-points, 6 steps): 13 s on 16 vCPUs (AMD EPYC).", "r²SCAN+rVV10 single point with band energies (12 atoms, 80 k-points, bands at 64 k-points): 16 s on 16 vCPUs (AMD EPYC).", "r²SCAN+rVV10 single point with band energies, 2 runs (12 atoms, 80 k-points): 16 s (bands at 6 k-points) and 19 s (bands at 12 k-points) on 4 vCPUs (AMD EPYC).", "Together these used 14 vCPU-minutes."]}}